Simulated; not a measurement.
{"step": "CH3C(CH)NCCHN* → CH2C(CH)NCCHN* + H*", "face": "CoSi₂(110)", "about": "Part of a network of reactions for the thermal atomic layer deposition of CoSi2 on itself. The slab was cut from the crystal at rev-vdW-DF2's lattice (a = 5.349 Å), and is 7.6 Å thick, with its lowest 60% of atoms held and Co and Si outermost. In rev-vdW-DF2 its surface energy is 16% above that of the lowest face that was tried, (111), at chemical potentials midway between those of the film's equilibria with its two neighbouring solids. In rev-vdW-DF2's tests of this slab with Cl, CO and an adatom, a finer k-mesh than the energies' moved an energy of adsorption by up to 0.03 eV (1.8%), a wider cell (where the site was the same) by 0.02 eV (1.3%), and more held layers by 0.03 eV (1.8%), where the percentages are of those energies' mean size.", "method": "Plane-wave PAW DFT in our DFT code. rev-vdW-DF2 made the structures and vibrations, from starts that learned potentials proposed, and r²SCAN+rVV10, optB88-vdW and RPBE are single points on those structures. optB88-vdW is close kin to rev-vdW-DF2, so their agreement shows little, and RPBE has no dispersion, so it binds large fragments too weakly. A star marks what is adsorbed. Each fragment is alone in its cell on a clean face, where a film that grows is crowded and rough. Energies are electronic, with no zero-point energy unless they say so. The slab is Co30Si60, with its lowest 54 atoms held, in a cell of 1.21 nm² by 25 Å, with a dipole correction. Its k-mesh is 2×2 shifted for structures and 3×3 shifted for energies, which are extrapolated from a Gaussian smearing of 0.2 eV. Each energy had a search for lower electronic states. rev-vdW-DF2's also tested for a magnet, and the other methods have spin only where it found one. Wavenumbers are with the slab held still, so by the reduced mass the stretch of a bond to one of its atoms is too low, by up to about half where that atom is much the lighter. Reactants and products are each at their lowest found, and apart, from runs that aren't among those timed here. Atoms count as bonded within 1.22 times the sum of their covalent radii plus 0.1 Å, and hollows of different stacking aren't told apart.", "search": "The learned potential PET-MAD began 18 scans and 40 guesses with the bonds half made, and refined the lowest, which it also tried at 24 other places. Another learned potential climbed from 32 copies of the lowest tops. DFT tried 1 of the lowest paths, and a lower one may exist. Moves between sites and conformers are taken to be faster than the step. One calculator jumped between all these structures, which is the likely cause of any warning on its trajectory's energy.", "known_errors": ["Against 15 barriers of small molecules on Ru, Rh, Ir and NiAl, derived from measurements (three are those of functionals that match molecular beams, one of them RPBE), the mean absolute error was 0.41 eV (46% of the mean size) in rev-vdW-DF2, 0.50 (55%) in r²SCAN+rVV10, 0.35 (39%) in optB88-vdW and 0.16 (18%) in RPBE. On average rev-vdW-DF2 put the 7 from the gas 0.56 eV (77%) too low, the 5 splittings on the surface 0.29 eV (31%) too low and the 3 recombinations 0.28 eV (22%) too high. In rev-vdW-DF2, 29 differences between them of over 0.2 eV (0.87 on average) were 58% off, and 86% had the right sign. So rev-vdW-DF2 missed our pass mark (0.2 eV and 25%, with differences under 50% off and 85% right in sign). RPBE met it. Trends between faces are barely tested. No measured case had a halogen, a precursor or a large ligand, or was on Mo or a silicide.", "A random 162 steps were searched again on PET-MAD alone, about three times as hard and from another seed. In rev-vdW-DF2 its top was over 0.1 eV lower (about 14% of a typical barrier) in 24, and that much higher in 11. Only 10 of the lower ones were converged saddles that lead to the products, and those were at most 0.5 eV lower.", "As a test of the program alone, VASP made r²SCAN+rVV10 single points on the same structures for 1099 steps of smaller fragments without spin. Its barriers differed from our DFT code's by a mean 0.004 eV (0.6% of their mean size), and by at most 0.03."], "outcome": "The top is a saddle that was converged on DFT's forces, with a negative curvature along its mode. DFT relaxations from its two sides gave the structures before and after it. Those could stop at 0.05 eV/Å, so either may be a shelf and no true minimum.", "top_above_the_reactants_eV": {"rev-vdW-DF2": 0.89, "r²SCAN+rVV10": 0.8, "optB88-vdW": 1.01, "RPBE": 1.25, "range": "0.45 eV, 46% of their mean size (0.21 eV without RPBE)"}, "reaction_energy_eV": {"rev-vdW-DF2": 0.41, "r²SCAN+rVV10": 0.19, "optB88-vdW": 0.47, "RPBE": 0.87, "range": "0.68 eV, 140% of their mean size (0.28 eV without RPBE)", "signs": "agree"}, "rates": {"about": "By transition-state theory, at kT/h over the highest in free energy of the top and the two sides, with no tunnelling, diffusion or count of equivalent paths. Where two fragments meet, a constant is per site, and is to be multiplied by both coverages. The adsorbate's atoms vibrate harmonically on a rigid slab, with imaginary modes and those under 50 cm⁻¹ raised to that, which understates the entropy of what is loosely bound.", "°C": [200, 300, 400], "forward": {"rev-vdW-DF2_zero_point_change_to_the_top_eV": -0.15, "rev-vdW-DF2_prefactor_over_the_top_at_300_°C_per_s": "7.4e+11", "log10_rate_constant_per_s": {"rev-vdW-DF2": [3.9, 5.3, 6.3], "r²SCAN+rVV10": [4.9, 6.1, 7.0], "optB88-vdW": [2.7, 4.3, 5.4], "RPBE": [0.1, 2.2, 3.6], "range": [4.8, 3.9, 3.4], "range_without_RPBE": [2.2, 1.8, 1.6]}}, "backward": {"rev-vdW-DF2_zero_point_change_to_the_top_eV": -0.06, "rev-vdW-DF2_prefactor_over_the_top_at_300_°C_per_s": "2.0e+13", "log10_rate_constant_per_s": {"rev-vdW-DF2": [8.8, 9.6, 10.2], "r²SCAN+rVV10": [7.4, 8.5, 9.3], "optB88-vdW": [8.2, 9.1, 9.8], "RPBE": [9.9, 10.6, 11.0], "range": [2.5, 2.1, 1.7], "range_without_RPBE": [1.4, 1.1, 0.9]}}}, "in_rev-vdW-DF2": {"apart": {"CH3C(CH)NCCHN*": "C to 1 Co and 1 Si (×2); N to 2 Si", "CH2C(CH)NCCHN*": "C to 1 Co and 1 Si (×2); C to 1 Si; N to 1 Si; C to 1 Co; N to 1 Co and 1 Si", "H*": "H to 1 Co and 1 Si"}, "along_the_path": {"before": {"eV_against_the_top_on_the_structures_mesh": -0.2, "parting_C4–H6_Å": 1.17, "bonded": "C to 2 Si; C to 1 Co and 1 Si (×2); C to 1 Co (×2); H to 1 Co; N to 1 Si; N to 1 Co and 1 Si"}, "top": {"eV_against_the_top_on_the_structures_mesh": 0.0, "parting_C4–H6_Å": 1.55, "bonded": "C to 2 Si; C to 1 Co (×3); H to 1 Co; N to 1 Si; C to 1 Co and 1 Si; N to 1 Co and 1 Si"}, "after": {"eV_against_the_top_on_the_structures_mesh": -0.47, "parting_C4–H6_Å": 2.5, "bonded": "C to 2 Si; C to 1 Co (×2); H to 1 Co and 1 Si; N to 1 Si; C to 1 Co and 1 Si; N to 1 Co and 1 Si"}}, "at_the_top": {"bonds_to_the_slab_Å": {"C1–Si(s)": [1.92, 1.94], "C3–Co(s)": [2.36], "C4–Co(s)": [2.14], "H6–Co(s)": [1.53], "N8–Si(s)": [1.9], "C9–Si(s)": [1.84], "C9–Co(s)": [2.21], "C10–Co(s)": [2.07], "N12–Si(s)": [1.78], "N12–Co(s)": [1.99]}, "own_bonds_Å": {"C1–C3": 1.5, "C3–C4": 1.45, "C3–N8": 1.41, "N8–C9": 1.39, "C9–C10": 1.43, "C10–N12": 1.38}, "bader_charge_e": -3.57, "bader_charges_e": {"C1": -1.21, "C3": 0.3, "C4": -0.1, "N8": -1.35, "C9": -0.34, "C10": 0.36, "N12": -1.42}, "work_function_eV": {"clean": 5.09, "with_it": 4.45}, "d_band_centre_of_the_bonded_atoms_when_clean_eV": -1.17, "largest_move_of_a_slab_atom_Å": 0.4, "wavenumbers_cm-1": "862i 205 218 253 289 326 348 374 424 441 456 481 497 563 574 614 749 777 817 862 874 1003 1062 1090 1112 1165 1216 1228 1264 1330 1414 1890 2996 2999 3004 3080", "structure_Å": "C1 0.00 0.00 1.34; H2 0.23 -0.64 2.19; C3 0.16 1.47 1.60; C4 1.33 2.01 2.25; H5 1.12 2.86 2.91; H6 2.37 2.89 1.51; H7 2.01 1.27 2.69; N8 -0.88 2.37 1.32; C9 -2.23 2.06 1.20; C10 -3.14 1.26 1.96; H11 -2.84 0.73 2.88; N12 -4.43 1.07 1.52; Si(s) -1.28 -0.71 0.06; Si(s) 1.27 0.04 -0.11; Co(s) 1.83 2.35 0.19; Si(s) -0.21 3.62 0.04; Co(s) -3.23 0.45 0.06; Si(s) -2.94 2.87 -0.30; Si(s) -5.24 2.01 0.24"}}, "run_times": ["a search for a fragment's poses with the learned potential PET-MAD (102 atoms): 900 s on 16 vCPUs (Intel Xeon).", "a search for a step's saddles with the learned potential PET-MAD (102 atoms): 2,568 s on 16 vCPUs (AMD EPYC).", "rev-vdW-DF2 search for a saddle and its ends in our DFT code, with the learned potential PET-MAD choosing the steps (102 atoms): 407 s on 16 vCPUs (AMD EPYC).", "rev-vdW-DF2 relaxation of a slab in our DFT code (90 atoms): 25 s on 16 vCPUs (AMD EPYC).", "rev-vdW-DF2 single point on a slab in our DFT code, with a search for lower electronic states, 3 runs (90 to 102 atoms): 59 to 470 s each on 16 vCPUs (AMD EPYC, Intel Xeon).", "r²SCAN+rVV10 single point on a slab in our DFT code, with a search for lower electronic states, 2 runs (90 to 102 atoms): 132 to 258 s each on 16 vCPUs (AMD EPYC, Intel Xeon).", "optB88-vdW single point on a slab in our DFT code, with a search for lower electronic states, 2 runs (90 to 102 atoms): 106 to 154 s each on 16 vCPUs (Intel Xeon).", "RPBE single point on a slab in our DFT code, with a search for lower electronic states, 2 runs (90 to 102 atoms): 37 to 38 s each on 16 vCPUs (AMD EPYC).", "searches for saddles and their ends with a learned potential, and not DFT (102 atoms): 22 s on one shared H100.", "rev-vdW-DF2 force constants of an adsorbate by finite differences in our DFT code, 2 runs (102 atoms): 553 to 1,111 s each on 16 vCPUs (AMD EPYC, Intel Xeon)."]}